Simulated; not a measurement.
{"formula": "Fe4OF6", "space_group": "C2/c", "property": "magnetic ground state among collinear orders", "method": {"name": "r²SCAN+U (U = 2.5 eV on Fe)", "program": "dft", "known_error": "On oxides and halides with a U in our tests, it told rightly whether a magnet has a net moment or is an antiferromagnet in 158 of 184, missed measured ordered moments by 0.3 μB on average, and gave an order to 10 of 11 that really have none. Its competing phases and elements may have used one too. Put on one zero, their energies agreed within 0.13 meV per atom in nine of ten, but about one magnetic run in fifty ended in another state."}, "notes": ["The moments are spins alone, and a site's is that within a sphere whose radius is about 0.4 of its atom's shortest bond.", "A label such as Fe1 counts that element's sites, in the structure's order.", "In our tests on five chlorides and bromides, the gap in r²SCAN with a U was up to 1.5 eV too narrow. We have tested no fluoride, whose gap may be several eV too narrow."], "caution": "Some of these results are doubtful; see the notes after them.", "structure": {"cell": {"a": 9.873, "b": 10.068, "c": 5.113, "beta": 88.44}, "sites": [["Fe", "8f", 0.1138, 0.1407, 0.0307], ["Fe", "8f", 0.1283, 0.3819, 0.4437], ["O", "4e", 0, 0.255, 0.25], ["F", "4e", 0, 0.5441, 0.25], ["F", "4e", 0, 0.9651, 0.25], ["F", "8f", 0.2104, 0.2705, 0.7465], ["F", "8f", 0.2379, 0.4681, 0.1289]], "relaxed_in": "r²SCAN+U (U = 2.5 eV on Fe)", "starting_structure": "a calculated one from the Materials Project"}, "values": {"magnetic_order": "antiferromagnetic", "kind_of_order_is_decided_in_this_method": true, "net_moment_μB_per_formula_unit": 0.0, "site_moments_μB": {"Fe1": [3.36, -3.36], "Fe2": [3.49, -3.49]}, "list_of_orders": [{"order": "the ground state's order (spins opposed in all of the Fe1–Fe1 pairs at 3.15 Å, all of the Fe1–Fe2 pairs at 3.48 Å, none of the Fe2–Fe2 pairs at 3.50 Å, all at 3.51 Å, none of the Fe1–Fe2 pairs at 3.87 Å and all of the Fe2–Fe2 pairs at 3.98 Å)", "energy_meV_per_magnetic_atom": -28}, {"order": "spins opposed in all of the Fe1–Fe1 pairs at 3.15 Å, all of the Fe1–Fe2 pairs at 3.48 Å, all of the Fe2–Fe2 pairs at 3.50 Å, none at 3.51 Å, none of the Fe1–Fe2 pairs at 3.87 Å and all of the Fe2–Fe2 pairs at 3.98 Å", "energy_meV_per_magnetic_atom": -27}, {"order": "spins opposed in all of the Fe1–Fe1 pairs at 3.15 Å, none of the Fe1–Fe2 pairs at 3.48 Å, all of the Fe2–Fe2 pairs at 3.50 Å, none at 3.51 Å, none of the Fe1–Fe2 pairs at 3.87 Å and all of the Fe2–Fe2 pairs at 3.98 Å", "energy_meV_per_magnetic_atom": -26}, {"order": "parallel spins", "energy_meV_per_magnetic_atom": 0}]}, "ground_state": {"method": "r²SCAN+U", "program": "dft", "energy_above_hull_meV_per_atom": 36}, "notes_on_the_results": {"notes": ["By their coarse meshes of k-points, the list's energies can be several meV off.", "The lowest calculated mixture of competing phases rests on the fitted energy of Fe, with which that metal's compounds are usually off by 0.1 eV for each of its atoms, and seldom by over 0.3. Alloys and other metal-rich compounds of Fe are left out in r²SCAN+U, and one of them might lower the mixture.", "Spins are opposed in all of the Fe1–Fe1 pairs at 3.13 Å and in none of the Fe1–Fe2 pairs at 3.22 Å. The spins form alternating (100) layers, 2.4 to 2.5 Å apart.", "This is the lowest state found from 57 collinear starts. The list's distances and energies, per Fe, are from rougher runs with fewer k-points, on the structure relaxed from parallel spins. With the two compared states relaxed and with the full k-points, this state lies 29 meV per Fe below parallel spins. The list leaves out further states, from −26 up.", "The electrons with a U may settle in several states, and this is the lowest that a search found in this cell."]}}